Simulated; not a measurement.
{"step": "Si2H6* → 2 SiH3*", "covered_by": "(Cp)*, 3 in the cell, or 1.9 a nm²", "abbreviations": {"Cp": "cyclopentadienyl, C5H5"}, "face": "CoSi(100)", "about": "Part of a network of reactions for the thermal atomic layer deposition of CoSi on itself. The slab was cut from the crystal at rev-vdW-DF2's lattice (a = 4.419 Å), and is 7.5 Å thick, with its lowest 50% of atoms held and Co and Si outermost. In rev-vdW-DF2 it had the lowest surface energy, by only 1 to 3%, of 29 endings of 6 low-index faces that aren't polar, each in its smallest cell, at chemical potentials midway between those of the film's equilibria with its two neighbouring solids. In rev-vdW-DF2's tests of this slab with Cl, CO and an adatom, a finer k-mesh than the energies' moved an energy of adsorption by up to 0.008 eV (0.5%), a wider cell (where the site was the same) by 0.005 eV (0.3%), and more held layers by 0.01 eV (0.7%), where the percentages are of those energies' mean size. The clean slab has no moment in rev-vdW-DF2, but r²SCAN+rVV10 has a magnetic state that is 20 meV an atom lower, which isn't used.", "method": "Plane-wave PAW DFT in our DFT code. rev-vdW-DF2 made the structures and vibrations, from starts that learned potentials proposed, and r²SCAN+rVV10, optB88-vdW and RPBE are single points on those structures. optB88-vdW is close kin to rev-vdW-DF2, so their agreement shows little. RPBE has no dispersion, so it binds large fragments too weakly, to the slab and to each other. A star marks what is adsorbed. Energies are electronic, with no zero-point energy unless they say so. PET-MAD ran with D3 dispersion. The slab is Co64Si64, with its lowest 64 atoms held, in a cell of 1.56 nm² by 25 Å, with a dipole correction. Its k-mesh is 2×2 shifted for structures and 2×2 shifted for energies, which are extrapolated from a Gaussian smearing of 0.2 eV. Each energy had a search for lower electronic states. rev-vdW-DF2's also tested for a magnet, and the other methods have spin only where it found one. In a bond or a structure the slab's atoms are marked (s) and the layer's (l), and z is from the slab's highest atom under the layer alone. Atoms count as bonded within 1.22 times the sum of their covalent radii plus 0.1 Å, and hollows of different stacking aren't told apart. Wavenumbers are with the slab held still, so by the reduced mass the stretch of a bond to one of its atoms is too low, by up to about half where that atom is much the lighter. The layer is held still too, so the stretch of a heavy atom's bond to one of its light atoms can be several times too low. The layer's copies are spectators, and whatever the equation names is added to them. Every structure has that same count, which stay whole on the slab but are arranged anew, and its energy is taken against the layer alone, as its own search arranged it, which needn't be the lowest way. What is added can squeeze the spectators into the rest of a small cell, which can cost more than on a wide face at this coverage. Only a metal atom that is added, bare or in a complex, may bond to spectators, and not if one of its ligands is their like. Any other bond to one counts as another species, and so as another step. Whether such a layer would form, or last at a process's temperature, isn't tested here. Each reactant and product is at its lowest found, in a cell of its own with the whole layer. But Si2H6* was sought by landing the free molecule, so a lower form may lie behind a barrier. A path may pass through such a form, and the values still count from the given one.", "the_layer_alone_in_rev-vdW-DF2": {"copies_by_their_bonds": {"C to 1 Co (×2); C to 1 Si": 3}}, "search": "The learned potential PET-MAD began 18 scans and 40 guesses with the bonds half made, tried tops in 80 further arrangements of the spectators, and refined the lowest. DFT tried 3 of its lowest paths, and a lower one may exist. Moves between sites, of the spectators too, are taken to be faster than the step.", "known_errors": ["Against 15 barriers of small molecules on Ru, Rh, Ir and NiAl, derived from measurements (three are those of functionals that match molecular beams, one of them RPBE), the mean absolute error was 0.41 eV (46% of the mean size) in rev-vdW-DF2, 0.50 (55%) in r²SCAN+rVV10, 0.35 (39%) in optB88-vdW and 0.16 (18%) in RPBE. On average rev-vdW-DF2 put the 7 from the gas 0.56 eV (77%) too low, the 5 splittings on the surface 0.29 eV (31%) too low and the 3 recombinations 0.28 eV (22%) too high. In rev-vdW-DF2, 29 differences between them of over 0.2 eV (0.87 on average) were 58% off, and 86% had the right sign. So rev-vdW-DF2 missed our pass mark (0.2 eV and 25%, with differences under 50% off and 85% right in sign). RPBE met it. Trends between faces are barely tested. No measured case had a halogen, a precursor or a large ligand, or was on Mo or a silicide.", "That check is of clean faces. Among spectators only two values were checked, water's binding among O on Ru and CO's barrier to burning among O on Rh (with 0.44 of a layer, against the measured 0.5), and the mean absolute error was 0.18 eV (20% of the mean size) in rev-vdW-DF2, 0.33 (37%) in r²SCAN+rVV10, 0.18 (21%) in optB88-vdW and 0.27 (30%) in RPBE. These are too few for a pass.", "A lower arrangement may exist. A fragment that is no step's reactant has seldom had such a start.", "Of 161 random states and tops on covered faces, a search twice as long from another seed found one lower by over 0.1 eV for 29 (18%), by 1.12 eV at most, and only a higher one for 25. It found one for 1 of the 2 that had none.", "In 14 random cases with no spin in the narrower cells, VASP's r²SCAN+rVV10 gave the saddles' heights over their two ends within 0.008 eV of this program's on average (1.0% of their mean size), and 0.04 eV at worst."], "outcome": "The top is a saddle that was converged on DFT's forces, with a negative curvature along its mode. DFT relaxations from its two sides gave the structures before and after it. Those could stop at 0.05 eV/Å, so either may be a shelf and no true minimum.", "top_above_the_reactants_eV": {"covered": {"rev-vdW-DF2": 0.56, "r²SCAN+rVV10": 0.61, "optB88-vdW": 0.56, "RPBE": 0.67, "range": "0.11 eV, 18% of their mean size (0.05 eV without RPBE)"}}, "top_above_the_free_molecule_eV": {"covered": {"rev-vdW-DF2": -1.76, "r²SCAN+rVV10": -2.09, "optB88-vdW": -1.59, "RPBE": -0.53, "range": "1.56 eV, 105% of their mean size (0.50 eV without RPBE)", "signs": "agree"}, "clean": {"rev-vdW-DF2": -1.74, "r²SCAN+rVV10": -2.06, "optB88-vdW": -1.56, "RPBE": -0.72}}, "top_above_the_products_eV": {"covered": {"rev-vdW-DF2": 0.92, "r²SCAN+rVV10": 1.03, "optB88-vdW": 0.8, "RPBE": 0.94, "range": "0.23 eV, 25% of their mean size (0.23 eV without RPBE)"}, "clean": {"rev-vdW-DF2": 0.78, "r²SCAN+rVV10": 0.96, "optB88-vdW": 0.62, "RPBE": 0.71}}, "reaction_energy_eV": {"covered": {"rev-vdW-DF2": -0.36, "r²SCAN+rVV10": -0.42, "optB88-vdW": -0.24, "RPBE": -0.27, "range": "0.18 eV, 56% of their mean size (0.18 eV without RPBE)", "signs": "agree"}}, "rise_of_the_top_from_the_clean_face_eV": {"rev-vdW-DF2": -0.01, "r²SCAN+rVV10": -0.02, "optB88-vdW": -0.03, "RPBE": 0.19, "range": "0.22 eV, of values near zero (0.02 eV without RPBE)", "signs": "too near zero to tell"}, "entrance": "PET-MAD pressed the molecule through the layer onto the slab and lifted it off in several ways, and DFT relaxed only the highest point of the lowest one or two, with the height of its centre held and springs that keep its bonds from stretching far, which can raise it. A point whose layer then moved by over 0.8 Å is passed over, so the easiest way in may be lower. It lay 4.4 Å from the slab, and at -0.18 eV against the free molecule in rev-vdW-DF2. So no clear barrier over the gas was seen, but the potential may hide one further in.", "rates": {"about": "By transition-state theory, at kT/h over the highest in free energy of the top and the two sides, with no tunnelling, diffusion or count of equivalent paths. Where two fragments meet, a constant is per site, and is to be multiplied by both coverages. The adsorbate's atoms vibrate harmonically on a rigid slab, with imaginary modes and those under 50 cm⁻¹ raised to that, which understates the entropy of what is loosely bound. They leave out the layer's own vibrations and the entropy of its arrangements.", "°C": [200, 300, 400], "forward": {"rev-vdW-DF2_zero_point_change_to_the_top_eV": -0.02, "rev-vdW-DF2_prefactor_over_the_top_at_300_°C_per_s": "3.4e+12", "log10_rate_constant_per_s": {"rev-vdW-DF2": [6.8, 7.8, 8.5], "r²SCAN+rVV10": [6.2, 7.3, 8.1], "optB88-vdW": [6.8, 7.8, 8.5], "RPBE": [5.7, 6.9, 7.7], "range": [1.1, 0.9, 0.8], "range_without_RPBE": [0.6, 0.5, 0.4]}}, "backward": {"rev-vdW-DF2_zero_point_change_to_the_top_eV": -0.02, "rev-vdW-DF2_prefactor_over_the_top_at_300_°C_per_s": "8.9e+12", "log10_rate_constant_per_s": {"rev-vdW-DF2": [3.2, 5.0, 6.2], "r²SCAN+rVV10": [2.1, 4.0, 5.4], "optB88-vdW": [4.6, 6.1, 7.1], "RPBE": [3.1, 4.9, 6.1], "range": [2.5, 2.1, 1.7], "range_without_RPBE": [2.5, 2.1, 1.7]}}, "from_the_gas": {"about": "Of an ideal gas that is trapped at every collision, and then either leaves or takes this step, on 15 sites a nm². It assumes a free way to where the path begins, which may be a ready hole in the layer, so the real chance may be orders of magnitude lower.", "collisions_per_site_and_s_at_10_Pa": [10000.0, 9300.0, 8600.0], "log10_chance_per_collision_if_the_way_in_is_free": {"rev-vdW-DF2": [0.0, 0.0, 0.0], "r²SCAN+rVV10": [0.0, 0.0, 0.0], "optB88-vdW": [0.0, 0.0, 0.0], "RPBE": [-0.1, -0.4, -0.8], "range": [0.1, 0.4, 0.8], "range_without_RPBE": [0.0, 0.0, 0.0]}}}, "in_rev-vdW-DF2": {"apart": {"Si2H6*": "Si to 1 Co and 1 Si (×2); H to 1 Co (×2)", "SiH3*": "Si to 2 Co and 2 Si; H to 1 Co"}, "along_the_path": {"before": {"eV_against_the_top_on_the_structures_mesh": -0.54, "parting_Si1–Si5_Å": 2.55, "bonded": "Si to 1 Co and 1 Si (×2); H to 1 Co (×2)"}, "top": {"eV_against_the_top_on_the_structures_mesh": 0.0, "parting_Si1–Si5_Å": 3.48, "bonded": "Si to 1 Co and 1 Si (×2); H to 1 Co (×2)"}, "after": {"eV_against_the_top_on_the_structures_mesh": -0.36, "parting_Si1–Si5_Å": 4.3, "bonded": "Si to 1 Co and 1 Si (×2); H to 1 Co (×2)"}}, "at_the_top": {"bonds_to_the_slab_Å": {"Si1–Si(s)": [2.32], "Si1–Co(s)": [2.34], "H2–Co(s)": [1.59], "Si5–Co(s)": [2.13], "Si5–Si(s)": [2.83], "H6–Co(s)": [1.52]}, "own_bonds_Å": {"Si1–H2": 1.69, "Si1–H3": 1.5, "Si1–H4": 1.49, "Si5–H7": 1.5, "Si5–H8": 1.5}, "bader_charge_e": 0.05, "bader_charges_e": {"Si1": 1.64, "H2": -0.49, "H3": -0.65, "H4": -0.65, "Si5": 1.72, "H6": -0.22, "H7": -0.65, "H8": -0.65}, "work_function_eV": {"the_layer_alone": 4.33, "with_it": 4.36}, "wavenumbers_cm-1": "175i 103 134 195 236 307 361 403 421 491 499 540 582 666 674 918 963 1149 1576 1849 2064 2079 2097 2142", "to_the_nearest_spectators_Å": ["H4–H(l) 2.36", "Si1–H(l) 3.14", "H2–H(l) 3.28"], "structure_Å": "Si1 0.00 0.00 1.93; H2 -0.59 1.52 1.48; H3 1.28 0.38 2.62; H4 -0.99 -0.38 2.98; Si5 1.99 -2.85 1.82; H6 3.08 -1.40 1.17; H7 0.62 -3.32 2.20; H8 2.79 -2.88 3.10; Si(s) 0.37 -1.15 -0.05; Co(s) -0.61 1.08 -0.06; Si(s) 3.52 -4.27 -0.10; Co(s) 2.60 -2.10 -0.09; H(l) -2.53 -2.04 2.33; H(l) 1.41 2.80 2.00; H(l) -2.48 4.06 2.32"}}, "notes": ["Some of the clean face's values are from a cell of another width."], "doubts": ["Some of these results are doubtful; see the notes after them."], "notes_on_the_results": {"doubts": ["On PET-MAD 11 of 56 starts of Si2H6* broke up, so it may split where it reaches the slab, as most of those starts put it in a ready hole in the layer. Its state is only the lowest that stayed whole."]}, "run_times": ["a search for a fragment's layers with the learned potential PET-MAD (228 atoms): 5,561 s on 16 vCPUs (AMD EPYC).", "anneals by molecular dynamics, and relaxations with a learned potential, and not DFT (158 atoms): 165 s on one shared H100.", "relaxations with a learned potential, and not DFT (158 atoms): 2 s on one shared H100.", "rev-vdW-DF2 relaxation of a slab in our DFT code, 4 runs (158 atoms): 248 to 273 s each on 16 vCPUs (AMD EPYC).", "rev-vdW-DF2 single point on a slab in our DFT code, with a search for lower electronic states, 3 runs (158 to 166 atoms): 77 to 3,069 s each on 16 vCPUs (AMD EPYC).", "a search for a fragment's poses with the learned potential PET-MAD (136 atoms): 817 s on 16 vCPUs (AMD EPYC).", "a search for a step's saddles with the learned potential PET-MAD, 2 runs (136 to 166 atoms): 1,512 to 5,344 s each on 16 vCPUs (AMD EPYC, Intel Xeon).", "a search for a fragment's poses among spectators with the learned potential PET-MAD (166 atoms): 1,375 s on 16 vCPUs (AMD EPYC).", "rev-vdW-DF2 search for a saddle and its ends in our DFT code, with the learned potential PET-MAD choosing the steps (166 atoms): 1,573 s on 16 vCPUs (Intel Xeon).", "r²SCAN+rVV10 single point on a slab in our DFT code, with a search for lower electronic states, 2 runs (158 to 166 atoms): 296 to 733 s each on 16 vCPUs (AMD EPYC, Intel Xeon).", "optB88-vdW single point on a slab in our DFT code, with a search for lower electronic states, 2 runs (158 to 166 atoms): 69 to 104 s each on 16 vCPUs (AMD EPYC).", "RPBE single point on a slab in our DFT code, with a search for lower electronic states, 2 runs (158 to 166 atoms): 49 to 99 s each on 16 vCPUs (AMD EPYC, Intel Xeon).", "rev-vdW-DF2 force constants of an adsorbate by finite differences in our DFT code, 2 runs (166 atoms): 554 to 698 s each on 16 vCPUs (AMD EPYC)."]}